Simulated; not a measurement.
{"formula": "ZrNbNi2Ge4", "space_group": "P4mm", "property": "electric field gradients and quadrupole couplings", "method": {"name": "r²SCAN", "program": "our DFT code", "known_error": "In our tests on 74 crystals, none a known magnet or with a U, 83 quadrupole couplings lay typically 10% from the measured ones, but small ones can be far off, and in four salts with nearly degenerate d orbitals Fe's Mössbauer splittings were mostly 1.6 to 3 times too large."}, "notes": ["The gradients are for atoms at rest. Vzz is the tensor's principal value of largest size. A coupling is the size of eQVzz/h, for the isotope's tabulated quadrupole moment Q (Stone, IAEA, INDC(NDS)-0833, 2021). A site's number counts its element's sites in the structure's order.", "The gradient at Ni is less sure than the known error says. In our repeats of gradients over 0.3 × 10²¹ V/m² that passed our other checks, our DFT code's and VASP's sizes differed by over a quarter at 17 of 48 sites of Ni and 12 of 44 of Ir, against 4% of all others.", "The gradients are those of the magnetic state, whose order, uneven filling of the orbitals or slight distortion can give a site a gradient or an asymmetry that the structure's symmetry forbids. Where it makes a site's atoms differ, the largest is given. An NQR line leaves out the hyperfine field of that order, which would split it.", "The remaining notes are on the crystal's structure and ground state.", "r²SCAN can give a metal moments that are too large, or that the real one lacks, and can choose the wrong order."], "caution": "Some of these results are doubtful; see the notes after them.", "values": {"sites": {"Zr": {"Vzz_1e21_V_per_m2": -1.34, "asymmetry": 0.0, "isotope": "91Zr", "quadrupole_coupling_size_MHz": 5.71, "highest_NQR_line_MHz": 1.71}, "Nb": {"Vzz_1e21_V_per_m2": -4.61, "asymmetry": 0.0, "Vzz_axis": "along c", "isotope": "93Nb", "quadrupole_coupling_size_MHz": 35.6, "highest_NQR_line_MHz": 5.94}, "Ni": {"Vzz_1e21_V_per_m2": 0.82, "asymmetry": 0.97, "isotope": "61Ni", "quadrupole_coupling_size_MHz": 3.2, "highest_NQR_line_MHz": 1.83}, "Ge1": {"Vzz_1e21_V_per_m2": 6.35, "asymmetry": 0.0, "isotope": "73Ge", "quadrupole_coupling_size_MHz": 30.1, "highest_NQR_line_MHz": 5.01}, "Ge2": {"Vzz_1e21_V_per_m2": 4.85, "asymmetry": 0.0, "isotope": "73Ge", "quadrupole_coupling_size_MHz": 23.0, "highest_NQR_line_MHz": 3.83}, "Ge3": {"Vzz_1e21_V_per_m2": -12.8, "asymmetry": 0.1, "isotope": "73Ge", "quadrupole_coupling_size_MHz": 60.7, "highest_NQR_line_MHz": 10.1}}}, "structure": {"cell": {"a": 3.708, "c": 9.011}, "sites": [["Zr", "1a", 0, 0, 0], ["Nb", "1b", 0.5, 0.5, 0.472], ["Ni", "2c", 0.5, 0, 0.7295], ["Ge", "1a", 0, 0, 0.5632], ["Ge", "1b", 0.5, 0.5, 0.8916], ["Ge", "2c", 0.5, 0, 0.2431]], "relaxed_in": "r²SCAN", "starting_structure": "a calculated one from the Open Quantum Materials Database"}, "ground_state": {"method": "r²SCAN", "program": "our DFT code", "energy_above_hull_meV_per_atom": 39, "magnetic_order": "ferromagnetic", "kind_of_order_is_decided_in_this_method": false}, "notes_on_the_results": {"notes": ["By Löwdin's projections, Nb's d orbitals hold 4.44 electrons, and dxy + dx²−y² − (dxz + dyz)/2 − dz² is −0.07, with z along the axis of Vzz. These counts move charge from anions to cations, so they compare only between sites with like neighbours, and to about 0.03 electron. A positive imbalance makes Vzz more positive, but uneven p orbitals, which aren't counted, often outweigh it.", "At Zr, Ni, Ge1, Ge2 and Ge3, a coarser mesh of k-points may change the gradient by up to a quarter, or by 0.04 × 10²¹ V/m² where it is small.", "Where the asymmetry is near 1, Vzz's sign and axis say little.", "The remaining notes are on the crystal's structure and ground state.", "The magnetic order is undecided, since the lowest states are too close to rank with confidence."]}, "run_times": {"this_property": ["Our DFT code, r²SCAN single point with electric field gradients, 2 runs (8 atoms, spin-polarised): 80 s (1,440 k-points) and 2.3 min (3,072 k-points) on 16 vCPUs (AMD EPYC).", "Our DFT code, r²SCAN single point (8 atoms, 784 k-points, spin-polarised): 2.4 min on 4 vCPUs (AMD EPYC).", "Together these used 68 vCPU-minutes."]}}